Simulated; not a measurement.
{"formula": "Ba8PtIn2", "space_group": "C2/m", "property": "a calculation that gave no result", "of": {"calculation": "a calculation of field gradients", "settings": {"element": "Pt", "spin_orbit": false}}, "method": {"name": "a calculation of field gradients, for the crystal as relaxed in r²SCAN", "program": "dft"}, "notes": ["The remaining notes are on the crystal's structure and ground state.", "r²SCAN can give a metal moments that are too large, or that the real one lacks, and can choose the wrong order."], "caution": "The crystal's structure or ground state is in some doubt; see the notes after the results.", "structure": {"cell": {"a": 25.859, "b": 4.693, "c": 9.393, "beta": 93.7}, "sites": [["Ba", "4i", 0.1029, 0, 0.5274], ["Ba", "4i", 0.1218, 0, 0.0121], ["Ba", "4i", 0.2622, 0, 0.2889], ["Ba", "4i", 0.4892, 0, 0.7785], ["Pt", "2a", 0, 0, 0], ["In", "4i", 0.3411, 0, 0.7033]], "relaxed_in": "r²SCAN", "starting_structure": "a calculated one from the Alexandria database"}, "ground_state": {"method": "r²SCAN", "program": "dft", "energy_above_hull_meV_per_atom": 62, "magnetic_order": "ferromagnetic", "kind_of_order_is_decided_in_this_method": false}, "notes_on_the_results": {"notes": ["It was stopped before it finished.", "The remaining notes are on the crystal's structure and ground state.", "The magnetic order is undecided, since a rougher run with opposed spins, which are slight within the atomic spheres, ended near or below parallel spins and wasn't followed up.", "A distortion to a lower symmetry shifts atoms by up to 0.06 Å, which is averaged out in the structure that is given."]}, "run_times": {"this_calculation": ["r²SCAN single point with electric field gradients, with its SCF unconverged (22 atoms, 196 k-points, spin-polarised, 800 eV cutoff): 4.0 h on 32 vCPUs (AMD EPYC).", "r²SCAN single point with electric field gradients, unfinished (22 atoms, 196 k-points, spin-polarised, 800 eV cutoff): 5.0 h on 32 vCPUs (AMD EPYC).", "Together these used 287 vCPU-hours."]}}